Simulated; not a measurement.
{"material": "amorphous Ge₀.₆Si₀.₄O₂ on InGaP₂", "family": "amorphous insulators on silicon, germanium and other cubic channels", "design": {"channel": "InGaP2", "host": "Ge", "guest": "Si", "share": 0.4, "nitrogen": 0}, "what": "one periodic stack of amorphous Ge₀.₆Si₀.₄O₂ and InGaP₂(001), with two interfaces", "formula": "Ga24In24Ge30O112P40Si20", "method": "A stack is periodic, with two abrupt interfaces on InGaP₂(001), and has no native oxide, interlayer, hydrogen or fixed charge. Both of the channel's faces end in Ga and In. The insulator has just enough extra anions to take the electrons of the faces' cut bonds. The channel is an unstrained, ordered cell of eight atoms, and not a random alloy. The insulator was melted and quenched between the faces by the learned potential PET-MAD, with every mass set to 25 u, under restraints that keep the channel whole, its back bonds free of anions, the anions apart and the film unpolarised. Then r²SCAN relaxed it for up to about eight steps at one k-point, with the channel's inner planes held, and lined up the two sides by the potentials at their atoms. The insulator's edges are medians over 6 cells of the glass alone, which PET-MAD quenched and r²SCAN relaxed. They are from PBE0 with 1/ε∞ of exact exchange, in one snapshot of PET-MAD's zero-point and 300 K vibrations. The channel's edges are HSE06's at r²SCAN's lattice, with the valence edge raised as spin–orbit coupling raises r²SCAN's. The code is our DFT code, but for the channel's lattice and spin–orbit shift and the glass's ε∞, which are VASP's.", "check_against_measurements": {"summary": "This method failed its check, against internal photoemission from one group on 12 channels and photoemission from seven groups on silicon. Between channels, a change in the insulator's conduction edge over the channel's valence edge was 0.68 eV off (root mean square), where 0.5 was allowed and predicting no change gives 0.70. A change of insulator was 0.69 eV off for electrons, against 0.64, and 0.87 for holes, against 0.92. Without silica, both were about twice as far off as predicting no change. Against internal photoemission, the conduction edges of insulators other than silica lay 0.5 eV too low on silicon, on average, and 0.5 eV too high on germanium. Barriers for holes were 0.7 eV too high on average, and Al₂O₃'s and HfO₂'s on silicon 0.9 to 2.3 eV too high. Nine of the alloy channels weren't compared, SiGe among them. The channel's gap, which the barrier for electrons subtracts, is unchecked, as are the density, the permittivity and the bonds.", "properties": {}}, "caveats": ["The potential feels no long-range field, and it sets where the ions near the interface end up, and so the interface's dipole. Melting eight pairs again in r²SCAN moved their mean barriers by up to 0.7 eV, and the standard errors leave that out.", "A stack has a gap if r²SCAN gives it over 0.3 eV at its one k-point. The others are averaged in, and the mean is unsound if they are the majority.", "By our own rule, a cell is partly crystallised if its cations' strongest Bragg peak is over half a perfect crystal's. Glassy ones have 0.15 to 0.4 of it, and some lie between.", "The hybrid's gaps of these glasses can miss those of real films by about 2 eV either way. Silica's is 9.9 eV against a measured 8.9 (Afanas'ev and Stesmans, 2000)."], "this_stack": {"electron_barrier_ev": 3.178, "hole_barrier_ev": 2.883, "r2scan_gap_at_one_k_point_ev": 0.091}, "mean_of_all_stacks": {"electron_barrier_ev": 2.115, "hole_barrier_ev": 3.945, "percent_with_a_gap": 50.0}, "partly_crystallised": false, "strongest_bragg_peak_of_the_cations": 0.172, "mean_atom_of_the_channel_faces": {"bonds_to_insulator_anions": 2.188, "bonds_to_insulator_cations": 0.188, "bonds_along_the_face": 0.0, "share_with_under_four_bonds": 0.062}, "largest_force_left_ev_angstrom": 0.039, "quench_ps": 13.8, "structure_from_learned_potential": {"lattice_angstrom": [[11.355, 0.0, 0.0], [0.0, 11.355, 0.0], [0.0, 0.0, 35.228]], "sites_fractional": [["Ga", 0.0035, 0.981, 0.4039], ["In", 0.2799, 0.3018, 0.4061], ["Ga", 0.0044, 0.4916, 0.4028], ["In", 0.2744, 0.7721, 0.4041], ["Ga", 0.5409, 0.0427, 0.3953], ["In", 0.795, 0.2824, 0.4052], ["Ga", 0.5084, 0.5074, 0.4023], ["In", 0.7393, 0.7369, 0.3986], ["P", 0.1233, 0.3772, 0.3611], ["P", 0.3923, 0.1476, 0.3643], ["P", 0.1274, 0.8785, 0.3614], ["P", 0.3898, 0.6304, 0.3627], ["P", 0.6245, 0.3797, 0.364], ["P", 0.9006, 0.1293, 0.3647], ["P", 0.619, 0.8817, 0.3605], ["P", 0.897, 0.6311, 0.3626], ["Ga", 0.0076, 0.2497, 0.3228], ["In", 0.2586, 0.0121, 0.3237], ["Ga", 0.0062, 0.7565, 0.3227], ["In", 0.2546, 0.507, 0.3222], ["Ga", 0.5092, 0.2604, 0.3225], ["In", 0.7613, 0.0099, 0.3233], ["Ga", 0.5015, 0.7541, 0.322], ["In", 0.7565, 0.5061, 0.3234], ["P", 0.1144, 0.125, 0.282], ["P", 0.3856, 0.375, 0.282], ["P", 0.1144, 0.625, 0.282], ["P", 0.3856, 0.875, 0.282], ["P", 0.6144, 0.125, 0.282], ["P", 0.8856, 0.375, 0.282], ["P", 0.6144, 0.625, 0.282], ["P", 0.8856, 0.875, 0.282], ["Ga", 0.0, 0.0, 0.2417], ["In", 0.25, 0.25, 0.2417], ["Ga", 0.0, 0.5, 0.2417], ["In", 0.25, 0.75, 0.2417], ["Ga", 0.5, 0.0, 0.2417], ["In", 0.75, 0.25, 0.2417], ["Ga", 0.5, 0.5, 0.2417], ["In", 0.75, 0.75, 0.2417], ["P", 0.1144, 0.375, 0.2014], ["P", 0.3856, 0.125, 0.2014], ["P", 0.1144, 0.875, 0.2014], ["P", 0.3856, 0.625, 0.2014], ["P", 0.6144, 0.375, 0.2014], ["P", 0.8856, 0.125, 0.2014], ["P", 0.6144, 0.875, 0.2014], ["P", 0.8856, 0.625, 0.2014], ["Ga", 0.0, 0.25, 0.1612], ["In", 0.25, 0.0, 0.1612], ["Ga", 0.0, 0.75, 0.1612], ["In", 0.25, 0.5, 0.1612], ["Ga", 0.5, 0.25, 0.1612], ["In", 0.75, 0.0, 0.1612], ["Ga", 0.5, 0.75, 0.1612], ["In", 0.75, 0.5, 0.1612], ["P", 0.1144, 0.125, 0.1209], ["P", 0.3856, 0.375, 0.1209], ["P", 0.1144, 0.625, 0.1209], ["P", 0.3856, 0.875, 0.1209], ["P", 0.6144, 0.125, 0.1209], ["P", 0.8856, 0.375, 0.1209], ["P", 0.6144, 0.625, 0.1209], ["P", 0.8856, 0.875, 0.1209], ["Ga", 0.9942, 0.0017, 0.0805], ["In", 0.2504, 0.2489, 0.0829], ["Ga", 0.9991, 0.5031, 0.0804], ["In", 0.2501, 0.7515, 0.0788], ["Ga", 0.4999, 0.9954, 0.081], ["In", 0.7526, 0.2509, 0.0804], ["Ga", 0.5057, 0.499, 0.0808], ["In", 0.7539, 0.7472, 0.0775], ["P", 0.1198, 0.3774, 0.0425], ["P", 0.3856, 0.1252, 0.0444], ["P", 0.1074, 0.8794, 0.0415], ["P", 0.4002, 0.6306, 0.0397], ["P", 0.6262, 0.3824, 0.0408], ["P", 0.8843, 0.1273, 0.0373], ["P", 0.6135, 0.8768, 0.0378], ["P", 0.8924, 0.6192, 0.0369], ["Ga", 0.0232, 0.2413, 0.0015], ["In", 0.2436, 0.0114, 0.0053], ["Ga", 0.9908, 0.7714, 0.9977], ["In", 0.2848, 0.475, 0.0077], ["Ga", 0.491, 0.2675, 0.0066], ["In", 0.7109, 0.0366, 0.9991], ["Ga", 0.5368, 0.7248, 0.9955], ["In", 0.7741, 0.4824, 0.9931], ["O", 0.0491, 0.0745, 0.5683], ["O", 0.0529, 0.2973, 0.6934], ["O", 0.626, 0.9772, 0.6352], ["Ge", 0.9818, 0.7348, 0.5271], ["O", 0.8857, 0.8787, 0.4212], ["Ge", 0.6712, 0.116, 0.4633], ["O", 0.4504, 0.3945, 0.8346], ["O", 0.5673, 0.731, 0.5134], ["O", 0.703, 0.5583, 0.8927], ["Ge", 0.9429, 0.7567, 0.8372], ["Si", 0.4117, 0.9398, 0.4619], ["O", 0.7383, 0.3822, 0.6947], ["O", 0.1285, 0.2978, 0.9193], ["Ge", 0.6053, 0.8405, 0.6129], ["O", 0.7162, 0.7803, 0.4558], ["Ge", 0.5363, 0.865, 0.5337], ["O", 0.6287, 0.7551, 0.7732], ["O", 0.6961, 0.5458, 0.5703], ["O", 0.398, 0.4242, 0.4349], ["O", 0.0675, 0.0526, 0.4444], ["O", 0.8388, 0.4024, 0.5327], ["O", 0.7422, 0.0157, 0.9439], ["O", 0.0773, 0.6382, 0.5045], ["O", 0.9117, 0.5305, 0.6888], ["O", 0.074, 0.8703, 0.6719], ["O", 0.3469, 0.2374, 0.7829], ["O", 0.1837, 0.0975, 0.5104], ["O", 0.5586, 0.1449, 0.978], ["O", 0.8939, 0.6323, 0.5507], ["Ge", 0.1845, 0.3756, 0.6885], ["Si", 0.0046, 0.6396, 0.9238], ["O", 0.4813, 0.8775, 0.718], ["O", 0.9623, 0.3505, 0.9687], ["Si", 0.8234, 0.8747, 0.4634], ["O", 0.2708, 0.2735, 0.6645], ["Ge", 0.2682, 0.5095, 0.7681], ["Ge", 0.5874, 0.892, 0.7544], ["O", 0.5944, 0.1579, 0.5041], ["O", 0.8433, 0.6644, 0.8136], ["O", 0.2197, 0.4376, 0.8091], ["O", 0.4158, 0.5464, 0.7778], ["O", 0.1781, 0.5032, 0.6622], ["Si", 0.9947, 0.2578, 0.7344], ["O", 0.2075, 0.5162, 0.5873], ["O", 0.8706, 0.7684, 0.6672], ["Si", 0.1061, 0.1725, 0.5404], ["O", 0.0649, 0.7247, 0.9546], ["O", 0.8224, 0.1227, 0.8756], ["O", 0.3952, 0.3678, 0.9822], ["O", 0.6259, 0.5372, 0.8097], ["O", 0.5657, 0.1719, 0.9046], ["O", 0.6959, 0.326, 0.8662], ["O", 0.791, 0.1569, 0.5436], ["Si", 0.1557, 0.5836, 0.6253], ["O", 0.1388, 0.1445, 0.9771], ["Si", 0.1939, 0.8486, 0.6468], ["Ge", 0.4092, 0.2817, 0.6449], ["O", 0.0152, 0.6074, 0.621], ["Si", 0.4861, 0.525, 0.8181], ["Ge", 0.2378, 0.14, 0.7664], ["O", 0.0692, 0.7873, 0.8105], ["O", 0.2989, 0.0769, 0.7254], ["O", 0.8752, 0.8937, 0.842], ["O", 0.8677, 0.8626, 0.9805], ["Ge", 0.8547, 0.2626, 0.5135], ["O", 0.678, 0.2117, 0.6404], ["O", 0.2198, 0.8589, 0.7443], ["O", 0.9057, 0.1465, 0.7348], ["O", 0.7559, 0.8028, 0.9155], ["Ge", 0.7224, 0.6459, 0.608], ["O", 0.218, 0.232, 0.4531], ["Ge", 0.8904, 0.6234, 0.6499], ["Ge", 0.3169, 0.3243, 0.823], ["O", 0.1063, 0.2232, 0.7609], ["O", 0.717, 0.3835, 0.9488], ["O", 0.2935, 0.0113, 0.4509], ["O", 0.1944, 0.0518, 0.9013], ["O", 0.9855, 0.6895, 0.8809], ["O", 0.2592, 0.4146, 0.7295], ["Ge", 0.405, 0.7652, 0.8517], ["O", 0.7856, 0.2382, 0.4682], ["O", 0.2138, 0.7121, 0.6332], ["Si", 0.7944, 0.5372, 0.5362], ["O", 0.9156, 0.3745, 0.7455], ["O", 0.5855, 0.1324, 0.5783], ["O", 0.4635, 0.7387, 0.951], ["Ge", 0.7886, 0.0655, 0.716], ["O", 0.4215, 0.9253, 0.5072], ["Si", 0.0559, 0.9427, 0.5854], ["Si", 0.4891, 0.1123, 0.9371], ["O", 0.1498, 0.7561, 0.4446], ["O", 0.6558, 0.1514, 0.4146], ["O", 0.3581, 0.1708, 0.943], ["Si", 0.5887, 0.1112, 0.6234], ["Ge", 0.207, 0.1713, 0.9309], ["O", 0.7551, 0.5785, 0.4942], ["Ge", 0.4974, 0.0011, 0.8317], ["Ge", 0.3842, 0.4856, 0.4842], ["Ge", 0.9304, 0.0145, 0.8685], ["O", 0.3948, 0.3569, 0.601], ["O", 0.4168, 0.8262, 0.4349], ["O", 0.1816, 0.6321, 0.7607], ["O", 0.6651, 0.6381, 0.9742], ["Ge", 0.7333, 0.6588, 0.9287], ["O", 0.3055, 0.893, 0.6707], ["O", 0.7253, 0.9531, 0.7428], ["O", 0.5284, 0.0165, 0.4476], ["O", 0.7335, 0.7916, 0.5882], ["O", 0.0491, 0.0802, 0.8475], ["O", 0.7651, 0.5573, 0.7458], ["O", 0.4484, 0.6189, 0.8509], ["Ge", 0.7572, 0.4114, 0.902], ["O", 0.5193, 0.3333, 0.6768], ["O", 0.3726, 0.0458, 0.8555], ["O", 0.5283, 0.8582, 0.8499], ["O", 0.6103, 0.6133, 0.4263], ["O", 0.2145, 0.0367, 0.8019], ["O", 0.2931, 0.6064, 0.4774], ["O", 0.8768, 0.4268, 0.423], ["O", 0.2688, 0.8898, 0.9656], ["Si", 0.6521, 0.2768, 0.6813], ["O", 0.6186, 0.0968, 0.8331], ["Ge", 0.7182, 0.6355, 0.7859], ["O", 0.0048, 0.2385, 0.5153], ["Ge", 0.3784, 0.8552, 0.9341], ["O", 0.9075, 0.8288, 0.4962], ["Ge", 0.6788, 0.1735, 0.871], ["O", 0.4948, 0.979, 0.7825], ["O", 0.911, 0.3869, 0.8964], ["Ge", 0.625, 0.6411, 0.4775], ["O", 0.2423, 0.2401, 0.8561], ["O", 0.0564, 0.8348, 0.555], ["O", 0.5966, 0.7004, 0.6354], ["O", 0.178, 0.9288, 0.6089], ["O", 0.3327, 0.4039, 0.5228], ["O", 0.4806, 0.9719, 0.9321], ["O", 0.6592, 0.9593, 0.5358], ["O", 0.7744, 0.0052, 0.471], ["O", 0.9448, 0.9259, 0.6139], ["O", 0.4878, 0.8549, 0.5805], ["Si", 0.8315, 0.4609, 0.7199], ["Si", 0.8309, 0.9074, 0.938], ["O", 0.4557, 0.1367, 0.6379], ["O", 0.0774, 0.5157, 0.9255], ["O", 0.6707, 0.1653, 0.7103], ["Ge", 0.2123, 0.0847, 0.8508], ["Ge", 0.3326, 0.9265, 0.7182], ["Si", 0.1868, 0.099, 0.4643], ["Si", 0.0178, 0.3845, 0.9268], ["Si", 0.9375, 0.8921, 0.6588], ["Ge", 0.2778, 0.3885, 0.5695], ["O", 0.8743, 0.6034, 0.9429], ["O", 0.3209, 0.7871, 0.811], ["O", 0.1162, 0.5262, 0.4377], ["O", 0.5307, 0.5181, 0.4899], ["Ge", 0.1958, 0.769, 0.7835], ["O", 0.8639, 0.9972, 0.6787], ["O", 0.1808, 0.2686, 0.5651], ["O", 0.9456, 0.9477, 0.9138], ["Si", 0.1546, 0.6319, 0.4661], ["Si", 0.6597, 0.1014, 0.5413], ["O", 0.3207, 0.8014, 0.8914]]}, "structure_after_r2scan": {"lattice_angstrom": [[11.355, 0.0, 0.0], [0.0, 11.355, 0.0], [0.0, 0.0, 35.228]], "sites_fractional": [["Ga", 0.9908, 0.9694, 0.4065], ["In", 0.2691, 0.2928, 0.4066], ["Ga", 0.9973, 0.488, 0.4022], ["In", 0.2598, 0.7641, 0.4042], ["Ga", 0.5337, 0.0355, 0.3949], ["In", 0.7873, 0.2751, 0.408], ["Ga", 0.4951, 0.499, 0.4047], ["In", 0.7297, 0.7298, 0.4006], ["P", 0.1166, 0.3724, 0.3607], ["P", 0.3859, 0.1437, 0.3643], ["P", 0.1162, 0.8752, 0.3615], ["P", 0.3822, 0.626, 0.363], ["P", 0.6166, 0.3764, 0.3648], ["P", 0.8949, 0.124, 0.3655], ["P", 0.6152, 0.8762, 0.3608], ["P", 0.889, 0.6283, 0.3631], ["Ga", 0.0023, 0.2453, 0.3232], ["In", 0.2543, 0.007, 0.3244], ["Ga", 0.0004, 0.7512, 0.3225], ["In", 0.2498, 0.5011, 0.3224], ["Ga", 0.5048, 0.256, 0.3229], ["In", 0.757, 0.005, 0.3238], ["Ga", 0.4977, 0.7497, 0.3226], ["In", 0.7517, 0.5013, 0.324], ["P", 0.1144, 0.125, 0.282], ["P", 0.3856, 0.375, 0.282], ["P", 0.1144, 0.625, 0.282], ["P", 0.3856, 0.875, 0.282], ["P", 0.6144, 0.125, 0.282], ["P", 0.8856, 0.375, 0.282], ["P", 0.6144, 0.625, 0.282], ["P", 0.8856, 0.875, 0.282], ["Ga", 0.0, 0.0, 0.2417], ["In", 0.25, 0.25, 0.2417], ["Ga", 0.0, 0.5, 0.2417], ["In", 0.25, 0.75, 0.2417], ["Ga", 0.5, 0.0, 0.2417], ["In", 0.75, 0.25, 0.2417], ["Ga", 0.5, 0.5, 0.2417], ["In", 0.75, 0.75, 0.2417], ["P", 0.1144, 0.375, 0.2014], ["P", 0.3856, 0.125, 0.2014], ["P", 0.1144, 0.875, 0.2014], ["P", 0.3856, 0.625, 0.2014], ["P", 0.6144, 0.375, 0.2014], ["P", 0.8856, 0.125, 0.2014], ["P", 0.6144, 0.875, 0.2014], ["P", 0.8856, 0.625, 0.2014], ["Ga", 0.0, 0.25, 0.1612], ["In", 0.25, 0.0, 0.1612], ["Ga", 0.0, 0.75, 0.1612], ["In", 0.25, 0.5, 0.1612], ["Ga", 0.5, 0.25, 0.1612], ["In", 0.75, 0.0, 0.1612], ["Ga", 0.5, 0.75, 0.1612], ["In", 0.75, 0.5, 0.1612], ["P", 0.1144, 0.125, 0.1209], ["P", 0.3856, 0.375, 0.1209], ["P", 0.1144, 0.625, 0.1209], ["P", 0.3856, 0.875, 0.1209], ["P", 0.6144, 0.125, 0.1209], ["P", 0.8856, 0.375, 0.1209], ["P", 0.6144, 0.625, 0.1209], ["P", 0.8856, 0.875, 0.1209], ["Ga", 0.9943, 0.0008, 0.0798], ["In", 0.2508, 0.2484, 0.0826], ["Ga", 0.0005, 0.5018, 0.0805], ["In", 0.2486, 0.753, 0.0781], ["Ga", 0.4998, 0.9944, 0.0809], ["In", 0.7523, 0.25, 0.0804], ["Ga", 0.5062, 0.4972, 0.0806], ["In", 0.7554, 0.7453, 0.0773], ["P", 0.1196, 0.3758, 0.0419], ["P", 0.3818, 0.1205, 0.0443], ["P", 0.1032, 0.8769, 0.0399], ["P", 0.3979, 0.628, 0.0398], ["P", 0.6245, 0.3785, 0.0402], ["P", 0.8816, 0.1254, 0.037], ["P", 0.6122, 0.8732, 0.0385], ["P", 0.8918, 0.6137, 0.0368], ["Ga", 0.0214, 0.2393, 0.0015], ["In", 0.2412, 0.0074, 0.0027], ["Ga", 0.9826, 0.7664, 0.9966], ["In", 0.2845, 0.4723, 0.0063], ["Ga", 0.488, 0.2614, 0.0066], ["In", 0.7085, 0.0324, 0.999], ["Ga", 0.5398, 0.7153, 0.9972], ["In", 0.7813, 0.4686, 0.9922], ["O", 0.0386, 0.0526, 0.5677], ["O", 0.0377, 0.2755, 0.6938], ["O", 0.6031, 0.9525, 0.6344], ["Ge", 0.9639, 0.7209, 0.5277], ["O", 0.8757, 0.8645, 0.4234], ["Ge", 0.6566, 0.1076, 0.4632], ["O", 0.4382, 0.3696, 0.8353], ["O", 0.5364, 0.7175, 0.5107], ["O", 0.6893, 0.5435, 0.8951], ["Ge", 0.9234, 0.7419, 0.8356], ["Si", 0.3973, 0.9406, 0.46], ["O", 0.7256, 0.3546, 0.6938], ["O", 0.1214, 0.2943, 0.9196], ["Ge", 0.5826, 0.8182, 0.611], ["O", 0.7027, 0.7713, 0.4578], ["Ge", 0.5129, 0.8527, 0.5315], ["O", 0.6122, 0.7302, 0.7717], ["O", 0.6791, 0.5266, 0.5702], ["O", 0.3815, 0.4165, 0.4355], ["O", 0.0545, 0.0382, 0.4469], ["O", 0.8249, 0.3878, 0.5332], ["O", 0.7316, 0.0073, 0.9436], ["O", 0.0532, 0.6266, 0.5018], ["O", 0.8911, 0.5105, 0.6895], ["O", 0.0562, 0.8509, 0.6733], ["O", 0.3322, 0.2116, 0.784], ["O", 0.1755, 0.093, 0.5103], ["O", 0.5506, 0.1347, 0.9787], ["O", 0.8778, 0.6168, 0.5512], ["Ge", 0.1691, 0.3548, 0.6898], ["Si", 0.993, 0.6339, 0.9227], ["O", 0.4704, 0.8613, 0.7181], ["O", 0.9573, 0.3509, 0.9695], ["Si", 0.8094, 0.8661, 0.4654], ["O", 0.2587, 0.2508, 0.6682], ["Ge", 0.2471, 0.4861, 0.7716], ["Ge", 0.573, 0.8703, 0.7554], ["O", 0.5776, 0.1483, 0.5039], ["O", 0.8268, 0.6458, 0.8123], ["O", 0.2031, 0.407, 0.8119], ["O", 0.3943, 0.5264, 0.7807], ["O", 0.1638, 0.4787, 0.6617], ["Si", 0.9795, 0.2349, 0.7345], ["O", 0.1914, 0.4997, 0.5871], ["O", 0.8552, 0.7459, 0.6661], ["Si", 0.0913, 0.1562, 0.5413], ["O", 0.0532, 0.7229, 0.9526], ["O", 0.8086, 0.1083, 0.8739], ["O", 0.3928, 0.3611, 0.9819], ["O", 0.6079, 0.5191, 0.8115], ["O", 0.5534, 0.1689, 0.9056], ["O", 0.687, 0.3117, 0.8661], ["O", 0.7709, 0.1407, 0.544], ["Si", 0.1371, 0.5612, 0.6257], ["O", 0.1325, 0.1407, 0.9767], ["Si", 0.1758, 0.8272, 0.6482], ["Ge", 0.3927, 0.2599, 0.6457], ["O", 0.9955, 0.5772, 0.6211], ["Si", 0.4687, 0.5027, 0.82], ["Ge", 0.2218, 0.1162, 0.7671], ["O", 0.0464, 0.7821, 0.8088], ["O", 0.2813, 0.0507, 0.7265], ["O", 0.8526, 0.8773, 0.8416], ["O", 0.8556, 0.8558, 0.9813], ["Ge", 0.8382, 0.247, 0.515], ["O", 0.6605, 0.1846, 0.6401], ["O", 0.2158, 0.8242, 0.7457], ["O", 0.8908, 0.1234, 0.7347], ["O", 0.739, 0.7903, 0.9175], ["Ge", 0.7035, 0.6264, 0.608], ["O", 0.1858, 0.2322, 0.4516], ["Ge", 0.8713, 0.6, 0.6497], ["Ge", 0.3055, 0.2978, 0.8245], ["O", 0.091, 0.1995, 0.7611], ["O", 0.7119, 0.3665, 0.9498], ["O", 0.2867, 0.0232, 0.4491], ["O", 0.1791, 0.037, 0.9045], ["O", 0.9697, 0.6782, 0.8795], ["O", 0.2384, 0.3993, 0.7312], ["Ge", 0.3888, 0.7393, 0.8555], ["O", 0.7709, 0.2296, 0.4692], ["O", 0.1906, 0.6908, 0.6343], ["Si", 0.7789, 0.5218, 0.5367], ["O", 0.9, 0.3514, 0.7455], ["O", 0.5642, 0.1089, 0.5779], ["O", 0.4873, 0.7312, 0.9496], ["Ge", 0.7722, 0.0428, 0.717], ["O", 0.4009, 0.9182, 0.505], ["Si", 0.0427, 0.9228, 0.5864], ["Si", 0.4808, 0.1036, 0.9379], ["O", 0.1492, 0.7592, 0.4489], ["O", 0.6462, 0.1467, 0.4143], ["O", 0.3476, 0.1578, 0.9445], ["Si", 0.5682, 0.0871, 0.6231], ["Ge", 0.1983, 0.1656, 0.9295], ["O", 0.7396, 0.5662, 0.4949], ["Ge", 0.4819, 0.9722, 0.8341], ["Ge", 0.3691, 0.4733, 0.486], ["Ge", 0.9123, 0.9957, 0.868], ["O", 0.3758, 0.3371, 0.6023], ["O", 0.4026, 0.8323, 0.4308], ["O", 0.1546, 0.606, 0.7686], ["O", 0.6658, 0.6228, 0.9781], ["Ge", 0.7196, 0.6458, 0.9307], ["O", 0.2895, 0.8667, 0.672], ["O", 0.7109, 0.935, 0.7462], ["O", 0.5203, 0.0103, 0.4473], ["O", 0.7131, 0.7711, 0.5872], ["O", 0.0375, 0.0563, 0.849], ["O", 0.7429, 0.5268, 0.7467], ["O", 0.4285, 0.592, 0.8539], ["Ge", 0.746, 0.3966, 0.9026], ["O", 0.5059, 0.3108, 0.6763], ["O", 0.3532, 0.0072, 0.8578], ["O", 0.5145, 0.8296, 0.8522], ["O", 0.5985, 0.6056, 0.4267], ["O", 0.1997, 0.0138, 0.8031], ["O", 0.2781, 0.5947, 0.4811], ["O", 0.8741, 0.4188, 0.4237], ["O", 0.2937, 0.8629, 0.9745], ["Si", 0.6367, 0.251, 0.6809], ["O", 0.5969, 0.0753, 0.836], ["Ge", 0.7005, 0.6118, 0.7857], ["O", 0.9872, 0.2188, 0.5165], ["Ge", 0.3857, 0.839, 0.9363], ["O", 0.8892, 0.8235, 0.4999], ["Ge", 0.6642, 0.1592, 0.8712], ["O", 0.4787, 0.9507, 0.785], ["O", 0.901, 0.3779, 0.8969], ["Ge", 0.6101, 0.6291, 0.4781], ["O", 0.2387, 0.2115, 0.8591], ["O", 0.0438, 0.8125, 0.5569], ["O", 0.5742, 0.678, 0.6337], ["O", 0.1632, 0.9093, 0.6107], ["O", 0.3207, 0.3871, 0.524], ["O", 0.4747, 0.9643, 0.9308], ["O", 0.6385, 0.9436, 0.5327], ["O", 0.763, 0.9987, 0.4699], ["O", 0.9303, 0.9084, 0.6146], ["O", 0.4666, 0.8369, 0.5783], ["Si", 0.8137, 0.4354, 0.7201], ["Si", 0.8163, 0.8953, 0.9383], ["O", 0.4361, 0.1144, 0.6379], ["O", 0.0682, 0.5115, 0.9247], ["O", 0.6537, 0.1407, 0.7104], ["Ge", 0.1996, 0.0577, 0.8527], ["Ge", 0.3199, 0.902, 0.7191], ["Si", 0.172, 0.097, 0.4645], ["Si", 0.0096, 0.3806, 0.9265], ["Si", 0.9204, 0.8711, 0.6591], ["Ge", 0.2612, 0.3711, 0.5704], ["O", 0.8654, 0.5953, 0.9431], ["O", 0.2949, 0.766, 0.8177], ["O", 0.1134, 0.5346, 0.4337], ["O", 0.5176, 0.5018, 0.4884], ["Ge", 0.1789, 0.7478, 0.7865], ["O", 0.8424, 0.9717, 0.6795], ["O", 0.161, 0.2541, 0.5666], ["O", 0.9302, 0.9306, 0.9132], ["Si", 0.1445, 0.6292, 0.4668], ["Si", 0.6395, 0.0853, 0.5407], ["O", 0.3141, 0.776, 0.8974]]}, "definitions": "The barrier for holes is the channel's valence edge less the insulator's, and that for electrons is the insulator's conduction edge less the channel's. By our own rule, the glass's valence edge passes over one filled level for every 20 anions, which in oxides usually puts it 0.2 to 0.7 eV under the highest, and with nitrogen can put it further. Its conduction edge passes over up to as many empty levels that are spread over fewer than ten atoms.", "run_times": ["r²SCAN and HSE06 on the channel's crystal in our DFT code (8 atoms): 85 s on 16 vCPUs (Intel Xeon).", "melt, quench and vibrations of the glass with PET-MAD, 6 runs (114 atoms): 2,387 to 2,602 s each on 4 vCPUs (AMD EPYC).", "r²SCAN relaxation of the glass in our DFT code, 6 runs (114 atoms): 89 to 183 s each on 16 vCPUs (AMD EPYC).", "levels of the glass in our DFT code, once with HSE06 and twice with dielectric-dependent PBE0, 6 runs (114 atoms): 333 to 648 s each on 16 vCPUs (AMD EPYC, Intel Xeon).", "melt and quench of the insulator on the channel with PET-MAD, 10 runs (250 atoms): 552 to 1,402 s each on 16 vCPUs (AMD EPYC, Intel Xeon).", "r²SCAN relaxation of the stack in our DFT code, 10 runs (250 atoms): 183 to 665 s each on 16 vCPUs (AMD EPYC, Intel Xeon)."]}